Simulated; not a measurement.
{"formula": "LaCu6Al6", "space_group": "Immm", "property": "relaxed structure and formation energy", "method": {"name": "r²SCAN", "program": "dft", "known_error": "On alloys and other crystals with few anions or none in our tests, it missed measured formation enthalpies by 0.05 eV per atom and volumes by 1.5% on average. Its competing phases and elements may have used any of our builds. Put on one zero, their energies agreed within 0.13 meV per atom in nine of ten, but about one magnetic run in fifty ended in another state."}, "notes": ["A learned potential took the relaxation's first steps, and DFT finished it. No distortion of lower symmetry was looked for, except any that an order of spins or orbitals brings, so the crystal may be unstable against one.", "The hull is built from a list of measured and predicted phases of these elements, in the same method. Most of those were relaxed by a learned potential and then loosely by DFT, which in a few left the potential's cell as it was.", "In our tests the cohesive energies of 22 transition metals missed by 0.4 eV per atom on average, and a compound carries its elements' errors in proportion.", "The states at the Fermi level are averaged over about 0.1 eV.", "A label such as Cu1 counts that element's sites, in the structure's order.", "The formation energy is relative to double hcp La, fcc Cu and fcc Al.", "Our list of phases has no other structure of this formula, so none was compared."], "values": {"formation_energy_eV_per_atom": -0.35, "energy_above_hull_meV_per_atom": 35, "cohesive_energy_eV_per_atom": 4.11, "band_gap_eV": 0.0, "states_at_fermi_level_per_eV_per_atom": 0.25, "unenhanced_sommerfeld_coefficient_mJ_per_K2_per_mol_of_atoms": 0.58, "density_g_per_cm3": 5.88, "volume_Å3_per_atom": 14.82, "magnetic_order": "none", "dimensions_of_bonding": 3, "is_polar": false, "nearest_neighbours_Å": {"Cu–Cu": 2.51, "Cu–Al": 2.53, "Al–Al": 2.62, "La–Al": 3.03}, "neighbours": {"La": "8 Al (2 at 3.03, 2 at 3.11 and 4 at 3.13 Å) and 12 Cu (4 at 3.24 and 8 at 3.34 Å)", "Cu1": "4 Cu at 2.54 Å, 6 Al (2 at 2.65, 2 at 2.69 and 2 at 2.78 Å) and 2 La at 3.24 Å [distorted icosahedron]", "Cu2": "4 Cu (2 at 2.51 and 2 at 2.54 Å), 6 Al (2 at 2.53, 2 at 2.67 and 2 at 2.68 Å) and 2 La at 3.34 Å [icosahedron]", "Al1": "7 Al (1 at 2.63, 2 at 2.86 and 4 at 3.12 Å), 6 Cu (4 at 2.68 and 2 at 2.69 Å) and 1 La at 3.03 Å", "Al2": "7 Al (1 at 2.62, 2 at 2.80 and 4 at 3.12 Å), 6 Cu (2 at 2.65 and 4 at 2.67 Å) and 1 La at 3.11 Å", "Al3": "6 Cu (4 at 2.53 and 2 at 2.78 Å), 4 Al (2 at 2.80 and 2 at 2.86 Å) and 2 La at 3.13 Å [distorted icosahedron]"}, "lowest_mixture_of_other_formulas": [{"formula": "LaCu6Al5", "space_group": "Fddd", "share_of_atoms": 0.808, "formation_energy_eV_per_atom": -0.406, "structure_is_by_analogy": true}, {"formula": "CuAl2", "space_group": "Fm-3m", "share_of_atoms": 0.115, "formation_energy_eV_per_atom": -0.211, "structure_is_from": "the Materials Project"}, {"formula": "LaCu2Al5", "space_group": "Immm", "share_of_atoms": 0.077, "formation_energy_eV_per_atom": -0.417, "structure_is_from": "Alexandria"}], "energy_above_that_mixture_meV_per_atom": 35}, "structure": {"cell": {"a": 5.016, "b": 8.69, "c": 8.842}, "sites": [["La", "2a", 0, 0, 0], ["Cu", "4h", 0, 0.2647, 0.5], ["Cu", "8k", 0.25, 0.25, 0.25], ["Al", "4g", 0, 0.3486, 0], ["Al", "4i", 0, 0, 0.3521], ["Al", "4j", 0.5, 0, 0.2124]], "relaxed_in": "r²SCAN", "before_relaxation": {"source": "a calculated one from the Alexandria database", "space_group": "Immm", "cell": {"a": 5.112, "b": 8.733, "c": 8.858}, "sites": [["La", "2a", 0, 0, 0], ["Cu", "4h", 0, 0.2653, 0.5], ["Cu", "8k", 0.25, 0.25, 0.25], ["Al", "4g", 0, 0.3487, 0], ["Al", "4i", 0, 0, 0.3514], ["Al", "4j", 0.5, 0, 0.2104]]}}, "notes_on_the_results": {"notes": ["The relaxed crystal is itself among the listed phases, one built by analogy with a form of GdCu₆Al₆.", "No lower state came from starting with parallel spins."]}, "run_times": {"relaxation_and_ground_state": ["The learned potential PET-MAD, first guess at the structure, which DFT may not use (13 atoms): 11 s on 4 vCPUs (AMD EPYC).", "r²SCAN single point, 4 runs (13 atoms): from 11 s (160 k-points, light settings) to 19 s (160 k-points, spin-polarised, light settings) on 4 vCPUs (AMD EPYC), summing to 58 s.", "r²SCAN single point (13 atoms, 500 k-points): 7 s on 16 vCPUs (AMD EPYC).", "r²SCAN relaxation, 2 runs (13 atoms): 8 s (180 k-points, 5 steps) and 14 s (500 k-points, 4 steps) on 16 vCPUs (AMD EPYC).", "r²SCAN single point with band energies (13 atoms, 256 k-points, bands at 228 k-points): 13 s on 16 vCPUs (AMD EPYC).", "Together these used 16 vCPU-minutes."]}}